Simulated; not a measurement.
{"material": "Ti₂Pd₃ on AlGaAs₂(001)", "family": "metallic compounds on III–V and II–VI semiconductors", "design": {"semiconductor": "AlGaAs2", "face": "(001)", "contact": "Ti2Pd3"}, "name": "Ti₂Pd₃ on AlGaAs₂(001)", "semiconductor": "AlGaAs2", "semiconductor_face": "(001)", "contact": "Ti2Pd3", "contact_structure": "relaxed from COD 1522188", "contact_space_group": "Cmcm", "spin": "none, so any magnetic order is left out", "terminating_element": null, "segregated_element": null, "method": "Periodic cells of alternating semiconductor and contact, each with two interfaces and its own orientation of the contact, which takes the strain. The learned potential PET-MAD chose each cell's endings and arrangement. Our DFT code then relaxed all but the semiconductor's middle in r²SCAN (PAW, 480 eV). A barrier joins r²SCAN's Fermi level to the bulk's HSE06 band edges through the electrostatic potential in that middle, with spin–orbit coupling in the valence edge. It and the interface energy are means of the cell's two interfaces. The interface energy is against the bulk semiconductor and the strained contact, whose strain energy is the learned potential's, at the chemical potentials given, which are in the middle of any range that is left free, and against the pure element for any added atoms. That with no reservoir has each cell at the potentials that favour it least, of those that the two crystals allow with the difference between the two mixed elements held as given. A relaxation has settled once its forces are under 0.12 eV/Å and the next step promises under 0.03 eV, or once they are under 0.35 eV/Å and two steps have gained under 0.03 eV.", "check_against_measurements": {"summary": "This method failed its comparison with measurements on such contacts. Against 47 published barriers of cleanly laid contacts on III–V crystals, nearly all pure metals and two on an antimony-covered face, it was 0.30 eV off (root mean square), and 0.19 eV too low on average. The difference between two contacts on one crystal was 0.22 eV off, which is worse than the 0.17 eV of predicting none, though the difference between two semiconductors under one metal did beat that. These compounds, the ordered alloys and interface energies are unchecked. So these values are this method's, and aren't known to be a real contact's.", "properties": {}}, "notes": ["arsenic's chemical potential is against its layers as r²SCAN relaxed them, which lie much further apart than in grey arsenic", "every interface is clean and at 0 K; the search lets the outer 3 to 4 Å of each crystal mix, which for a reactive metal can take up most or all of the contact, as that may be only 11 Å thick", "the search is short and can miss the lowest arrangement, and the barriers have no image lowering or band bending", "the k-mesh is shifted to leave out the zone's centre, so states at a band's very edge aren't sampled; a negative barrier means that the Fermi level lies in the band, and its size is rough", "VASP supplied the band edges' small steps from the k-mesh to the true extrema, and the spin–orbit shift", "the two mixed elements' chemical potentials differ as the energies of formation of AlAs and GaAs do, or as nearly as the contact allows", "AlGaAs₂ is an ordered crystal, which stands for the alloy with equal parts", "a parent compound's calculated gap is 0.2 to 0.4 eV too narrow, so this crystal's is probably narrower than the real alloy's"], "caution": "Some of these results are doubtful; see the notes after them.", "electron_barrier_eV": 0.98, "hole_barrier_eV": 0.76, "hse06_band_gap_eV": 1.74, "interface_energy_J_per_m2": 0.57, "interface_energy_with_no_reservoir_J_per_m2": 0.99, "values_are": "means over the cells", "cells_without_a_result": 0, "barrier_standard_error_eV": 0.14, "barrier_standard_error_is": "from the 0.14 eV by which such a contact's cells usually scatter", "chemical_potentials_against_the_elements_eV": {"Al": -0.79, "Ga": -0.45, "As": -0.45, "Ti": -0.79, "Pd": -0.52}, "cells": [{"contact_face": "(100)", "contact_strains_percent": [-2.4, -4.3], "area_angstrom2": 80.6, "formula": "Al20As43Ga20Pd55Ti33", "electron_barrier_eV": 0.98, "hole_barrier_eV": 0.76, "interface_energy_J_per_m2": 0.57, "k_mesh": [4, 4, 1], "largest_force_eV_per_angstrom": 0.095, "relaxation_settled": true, "thickest_mixed_layer_angstrom": 1.9, "contact_atoms": 88, "contact_atoms_over_3.6_angstrom_from_the_semiconductors": 51, "structure_from_the_learned_potential": {"lattice_angstrom": [[4.015, 8.029, 0.0], [-8.029, 4.015, 0.0], [-0.764, 5.284, 39.369]], "species": ["Pd", "Pd", "Pd", "Pd", "Pd", "Pd", "Pd", "Pd", "Ti", "Ti", "Ti", "Ti", "Ti", "Ti", "Ti", "Ti", "Pd", "Pd", "Pd", "Pd", "As", "Pd", "Pd", "As", "Pd", "As", "Al", "Al", "Pd", "Al", "Al", "Al", "As", "As", "As", "As", "As", "Ga", "Ga", "Ga", "Ga", "Ga", "As", "As", "As", "As", "As", "Al", "Al", "Al", "Al", "Al", "As", "As", "As", "As", "As", "Ga", "Ga", "Ga", "Ga", "Ga", "As", "As", "As", "As", "As", "Al", "Al", "Al", "Al", "Al", "As", "As", "As", "As", "As", "Ga", "Ga", "Ga", "Ga", "Ga", "As", "As", "As", "As", "As", "Al", "Al", "Al", "Al", "Al", "As", "As", "As", "As", "As", "Ga", "Ga", "Ga", "Ga", "Ga", "Pd", "Ti", "Pd", "As", "As", "Pd", "Pd", "Pd", "Pd", "As", "Pd", "As", "As", "Ti", "Ti", "Ti", "Ti", "Ti", "Ti", "Ti", "Ti", "Pd", "Pd", "Pd", "Pd", "Pd", "Pd", "Pd", "Pd", "Pd", "Pd", "Pd", "Pd", "Pd", "Pd", "Pd", "Pd", "Ti", "Ti", "Ti", "Ti", "Ti", "Ti", "Ti", "Ti", "Pd", "Pd", "Pd", "Pd", "Pd", "Pd", "Pd", "Pd", "Ti", "Ti", "Ti", "Ti", "Ti", "Ti", "Ti", "Ti", "Pd", "Pd", "Pd", "Pd", "Pd", "Pd", "Pd", "Pd"], "cartesian_positions_angstrom": [[-1.394, 5.894, -14.932], [-3.496, 1.896, -14.917], [-0.295, 2.915, -14.86], [-2.511, 8.676, -14.885], [-5.507, 7.84, -14.829], [-4.555, 4.534, -14.802], [1.83, 6.721, -14.762], [-3.469, 11.548, -14.718], [-0.292, 7.856, -13.664], [-3.533, 6.646, -13.72], [-1.323, 0.856, -13.633], [-2.39, 3.848, -13.593], [0.576, 4.879, -13.496], [-6.383, 5.746, -13.448], [-1.565, 10.634, -13.367], [-4.486, 9.536, -13.048], [-3.302, 1.821, -12.176], [-1.508, 6.036, -12.162], [-0.327, 2.664, -12.004], [1.763, 7.132, -11.976], [-2.245, 8.528, -11.951], [-7.503, 3.933, -11.824], [-4.705, 4.282, -11.707], [1.724, 4.348, -11.307], [-4.203, 7.038, -11.275], [-2.288, 3.936, -10.928], [-6.265, 5.735, -10.318], [-1.81, 1.25, -10.213], [-0.361, 7.992, -10.328], [-1.815, 10.466, -10.182], [2.009, 6.242, -9.708], [-2.026, 6.09, -9.677], [-3.888, 1.945, -8.604], [-0.008, 1.89, -8.58], [-3.854, 10.085, -8.589], [-4.195, 6.104, -8.588], [0.01, 6.071, -8.311], [-4.016, 4.025, -7.188], [-4.028, 8.083, -7.132], [-3.962, 12.01, -7.077], [-0.026, 3.887, -7.104], [-0.03, 8.129, -6.972], [-5.976, 4.007, -5.678], [1.997, 4.015, -5.695], [2.044, 8.035, -5.652], [-2.033, 4.005, -5.706], [-2.061, 8.038, -5.643], [-2.007, 10.037, -4.256], [-6.022, 6.022, -4.256], [2.007, 6.022, -4.256], [-2.007, 2.007, -4.256], [-2.007, 6.022, -4.256], [0.0, 10.037, -2.844], [-4.015, 6.022, -2.844], [-4.015, 10.037, -2.844], [0.0, 2.007, -2.844], [0.0, 6.022, -2.844], [-4.015, 4.015, -1.422], [-4.015, 8.029, -1.422], [0.0, 0.0, -1.422], [0.0, 4.015, -1.422], [0.0, 8.029, -1.422], [-6.022, 4.015, 0.0], [2.007, 4.015, 0.0], [2.007, 8.029, 0.0], [-2.007, 4.015, 0.0], [-2.007, 8.029, 0.0], [-2.007, 10.037, 1.411], [-6.022, 6.022, 1.411], [2.007, 6.022, 1.411], [-2.007, 2.007, 1.411], [-2.007, 6.022, 1.411], [0.0, 10.037, 2.822], [-4.015, 6.022, 2.822], [-4.015, 10.037, 2.822], [0.0, 2.007, 2.822], [0.0, 6.022, 2.822], [-4.015, 4.015, 4.245], [-4.015, 8.029, 4.245], [0.0, 0.0, 4.245], [0.0, 4.015, 4.245], [0.0, 8.029, 4.245], [-6.032, 3.988, 5.679], [2.008, 4.034, 5.696], [2.022, 8.037, 5.629], [-2.023, 4.051, 5.705], [-2.001, 7.969, 5.682], [-2.072, 1.992, 7.018], [-1.918, 9.974, 7.051], [1.986, 6.09, 7.084], [-6.072, 6.011, 7.068], [-2.07, 6.023, 7.208], [-3.943, 9.928, 8.391], [-0.128, 2.2, 8.475], [0.012, 6.242, 8.553], [0.053, 9.944, 8.549], [-4.175, 5.849, 8.629], [-7.482, 4.168, 9.502], [0.742, 4.284, 9.722], [-4.899, 7.81, 9.956], [-3.264, 3.739, 10.026], [0.234, 8.11, 10.233], [-5.47, 4.72, 10.815], [-3.279, 9.953, 10.891], [-0.97, 3.165, 11.039], [2.649, 7.589, 11.085], [-2.591, 7.455, 11.15], [2.553, 5.471, 12.332], [-0.92, 8.608, 12.451], [-2.343, 1.316, 12.513], [-4.588, 6.86, 12.504], [-0.008, 4.994, 12.51], [-3.276, 4.021, 12.544], [0.947, 2.037, 12.563], [-5.796, 2.973, 12.593], [3.864, 7.89, 13.417], [-2.108, 6.148, 13.459], [0.878, 7.088, 13.749], [-3.22, 8.988, 13.839], [-1.109, 3.057, 13.939], [-5.184, 4.967, 14.149], [1.758, 3.9, 14.253], [-4.038, 2.142, 14.385], [2.862, 6.022, 15.226], [-1.161, 7.973, 15.163], [2.009, 8.861, 15.227], [-4.016, 7.052, 15.295], [-2.955, 4.351, 15.304], [-0.236, 5.188, 15.3], [0.704, 1.714, 15.342], [-2.381, 11.016, 15.338], [-5.11, 5.016, 16.949], [-1.189, 2.952, 16.931], [-3.031, 9.02, 17.049], [0.835, 7.043, 17.027], [-0.113, 10.165, 16.967], [3.687, 7.892, 17.131], [-2.073, 6.247, 17.139], [1.74, 3.876, 16.907], [-2.186, 11.132, 18.286], [1.776, 9.04, 18.369], [-4.206, 7.089, 18.275], [-0.21, 4.947, 18.274], [-3.06, 4.129, 18.306], [-7.21, 5.881, 18.25], [-1.02, 8.153, 18.454], [-5.217, 9.848, 18.271], [-0.294, 10.341, 19.92], [3.658, 7.834, 19.936], [-2.283, 6.315, 19.967], [1.671, 3.817, 19.911], [-5.02, 5.161, 19.914], [-1.028, 2.773, 19.906], [-3.038, 9.166, 19.942], [0.937, 6.764, 19.902], [-3.068, 4.116, 21.456], [-7.193, 5.832, 21.552], [-1.09, 8.133, 21.588], [-5.232, 9.891, 21.558], [-2.204, 11.162, 21.561], [1.71, 8.944, 21.482], [-4.191, 7.143, 21.576], [-0.277, 4.988, 21.456], [-0.118, 10.236, 22.796], [3.645, 7.896, 22.858], [-2.141, 6.127, 22.903], [1.649, 3.92, 22.777], [-5.007, 5.074, 22.856], [-1.186, 2.919, 22.723], [-3.11, 9.132, 22.855], [0.784, 6.881, 22.904]]}, "structure_relaxed_in_r2scan": {"lattice_angstrom": [[4.015, 8.029, 0.0], [-8.029, 4.015, 0.0], [-0.711, 5.239, 39.348]], "species": ["Pd", "Pd", "Pd", "Pd", "Pd", "Pd", "Pd", "Pd", "Ti", "Ti", "Ti", "Ti", "Ti", "Ti", "Ti", "Ti", "Pd", "Pd", "Pd", "Pd", "As", "Pd", "Pd", "As", "Pd", "As", "Al", "Al", "Pd", "Al", "Al", "Al", "As", "As", "As", "As", "As", "Ga", "Ga", "Ga", "Ga", "Ga", "As", "As", "As", "As", "As", "Al", "Al", "Al", "Al", "Al", "As", "As", "As", "As", "As", "Ga", "Ga", "Ga", "Ga", "Ga", "As", "As", "As", "As", "As", "Al", "Al", "Al", "Al", "Al", "As", "As", "As", "As", "As", "Ga", "Ga", "Ga", "Ga", "Ga", "As", "As", "As", "As", "As", "Al", "Al", "Al", "Al", "Al", "As", "As", "As", "As", "As", "Ga", "Ga", "Ga", "Ga", "Ga", "Pd", "Ti", "Pd", "As", "As", "Pd", "Pd", "Pd", "Pd", "As", "Pd", "As", "As", "Ti", "Ti", "Ti", "Ti", "Ti", "Ti", "Ti", "Ti", "Pd", "Pd", "Pd", "Pd", "Pd", "Pd", "Pd", "Pd", "Pd", "Pd", "Pd", "Pd", "Pd", "Pd", "Pd", "Pd", "Ti", "Ti", "Ti", "Ti", "Ti", "Ti", "Ti", "Ti", "Pd", "Pd", "Pd", "Pd", "Pd", "Pd", "Pd", "Pd", "Ti", "Ti", "Ti", "Ti", "Ti", "Ti", "Ti", "Ti", "Pd", "Pd", "Pd", "Pd", "Pd", "Pd", "Pd", "Pd"], "cartesian_positions_angstrom": [[-1.443, 5.852, -14.914], [-3.503, 1.858, -14.87], [-0.388, 2.921, -14.864], [-2.55, 8.723, -14.938], [-5.463, 7.868, -14.85], [-4.582, 4.616, -14.713], [1.741, 6.843, -14.728], [-3.478, 11.722, -14.681], [-0.381, 7.862, -13.629], [-3.552, 6.69, -13.696], [-1.365, 0.901, -13.559], [-2.446, 3.851, -13.552], [0.583, 4.913, -13.577], [-6.405, 5.831, -13.389], [-1.626, 10.676, -13.392], [-4.563, 9.582, -13.084], [-3.394, 1.85, -12.114], [-1.538, 5.987, -12.15], [-0.364, 2.796, -12.016], [1.706, 7.199, -11.922], [-2.323, 8.602, -12.005], [-7.554, 4.003, -11.769], [-4.768, 4.295, -11.687], [1.761, 4.304, -11.394], [-4.168, 7.014, -11.246], [-2.388, 3.913, -10.89], [-6.298, 5.766, -10.304], [-1.703, 1.221, -10.305], [-0.505, 7.993, -10.354], [-1.875, 10.491, -10.203], [2.073, 6.172, -9.744], [-2.039, 6.048, -9.674], [-3.878, 1.905, -8.667], [-0.014, 1.89, -8.565], [-3.833, 10.066, -8.559], [-4.198, 6.088, -8.572], [0.051, 6.053, -8.362], [-4.007, 3.982, -7.207], [-4.015, 8.057, -7.116], [-3.95, 12.018, -7.062], [-0.027, 3.895, -7.102], [-0.012, 8.108, -7.011], [-5.96, 4.0, -5.674], [1.999, 4.023, -5.685], [2.045, 8.029, -5.658], [-2.033, 4.007, -5.7], [-2.041, 8.034, -5.648], [-2.007, 10.037, -4.256], [-6.022, 6.022, -4.256], [2.007, 6.022, -4.256], [-2.007, 2.007, -4.256], [-2.007, 6.022, -4.256], [0.0, 10.037, -2.844], [-4.015, 6.022, -2.844], [-4.015, 10.037, -2.844], [0.0, 2.007, -2.844], [0.0, 6.022, -2.844], [-4.015, 4.015, -1.422], [-4.015, 8.029, -1.422], [0.0, 0.0, -1.422], [0.0, 4.015, -1.422], [0.0, 8.029, -1.422], [-6.022, 4.015, 0.0], [2.007, 4.015, 0.0], [2.007, 8.029, 0.0], [-2.007, 4.015, 0.0], [-2.007, 8.029, 0.0], [-2.007, 10.037, 1.411], [-6.022, 6.022, 1.411], [2.007, 6.022, 1.411], [-2.007, 2.007, 1.411], [-2.007, 6.022, 1.411], [0.0, 10.037, 2.822], [-4.015, 6.022, 2.822], [-4.015, 10.037, 2.822], [0.0, 2.007, 2.822], [0.0, 6.022, 2.822], [-4.015, 4.015, 4.245], [-4.015, 8.029, 4.245], [0.0, 0.0, 4.245], [0.0, 4.015, 4.245], [0.0, 8.029, 4.245], [-6.039, 4.013, 5.678], [2.0, 4.048, 5.681], [2.022, 8.036, 5.616], [-2.015, 4.065, 5.694], [-2.001, 7.969, 5.671], [-2.054, 2.002, 6.995], [-1.94, 9.98, 7.04], [1.955, 6.095, 7.088], [-6.072, 6.045, 7.084], [-2.058, 6.033, 7.233], [-3.975, 9.883, 8.354], [-0.146, 2.208, 8.5], [0.013, 6.278, 8.607], [0.061, 9.907, 8.475], [-4.174, 5.85, 8.62], [-7.441, 4.142, 9.415], [0.783, 4.311, 9.768], [-4.852, 7.851, 9.91], [-3.284, 3.652, 9.996], [0.335, 8.196, 10.3], [-5.413, 4.617, 10.746], [-3.243, 10.018, 10.868], [-1.007, 3.136, 10.945], [2.788, 7.578, 11.124], [-2.665, 7.484, 11.243], [2.563, 5.45, 12.319], [-0.923, 8.618, 12.469], [-2.324, 1.278, 12.536], [-4.671, 6.814, 12.45], [0.006, 5.037, 12.482], [-3.229, 4.051, 12.493], [0.947, 2.04, 12.568], [-5.82, 3.026, 12.603], [3.824, 7.91, 13.494], [-2.131, 6.152, 13.476], [0.832, 7.09, 13.826], [-3.195, 8.998, 13.838], [-1.088, 3.069, 13.893], [-5.214, 4.968, 14.19], [1.764, 3.888, 14.266], [-4.013, 2.166, 14.298], [2.857, 6.06, 15.142], [-1.156, 8.053, 15.262], [1.965, 8.948, 15.294], [-4.006, 7.028, 15.214], [-2.968, 4.302, 15.238], [-0.221, 5.173, 15.311], [0.689, 1.742, 15.391], [-2.302, 10.956, 15.388], [-5.091, 5.037, 16.972], [-1.178, 3.093, 16.968], [-3.304, 8.966, 17.05], [0.895, 6.993, 17.017], [-0.048, 10.216, 16.947], [3.734, 7.805, 17.111], [-2.167, 6.104, 17.137], [1.841, 3.937, 16.952], [-2.165, 11.02, 18.22], [1.847, 9.053, 18.254], [-4.199, 7.018, 18.45], [-0.141, 5.03, 18.347], [-3.115, 4.102, 18.414], [-7.24, 5.916, 18.168], [-1.11, 8.148, 18.181], [-5.265, 9.91, 18.456], [-0.178, 10.104, 19.916], [3.874, 7.986, 19.932], [-2.012, 6.36, 19.938], [1.672, 3.642, 19.91], [-5.391, 4.9, 19.88], [-1.08, 2.78, 19.89], [-2.956, 9.136, 19.923], [0.748, 7.288, 19.916], [-3.11, 4.124, 21.398], [-7.228, 5.911, 21.65], [-1.112, 8.134, 21.644], [-5.258, 9.938, 21.402], [-2.163, 11.055, 21.574], [1.844, 9.031, 21.557], [-4.177, 7.046, 21.473], [-0.163, 5.037, 21.381], [-0.066, 10.214, 22.806], [3.725, 7.817, 22.823], [-2.12, 6.082, 22.836], [1.775, 3.993, 22.77], [-5.05, 5.033, 22.821], [-1.189, 3.118, 22.739], [-3.235, 9.062, 22.808], [0.85, 6.928, 22.86]]}}], "notes_on_the_results": {"notes": ["in its cell the two crystals have mixed, so the interface isn't abrupt: the barrier there is that of the mixed layer found, and not of the contact's own crystal and face, and the interface energy includes the heat of that reaction, as far as this thin cell and short search let it go", "the search could add or remove atoms at the chemical potentials given, as if from a reservoir, and the interface energy includes what that gained; had the two crystals been their only source, with pure elements left over or the alloy's proportions shifted, the same cells would give 0.99 J/m², or less if those elements reacted in turn", "along (001) this ordered alloy is a stack of pure planes, and the search tried only three of each face's four endings, so which parent compound's layer meets the contact, and a surplus of up to a plane, may come from that limit or from only a slight preference"]}, "run_times": ["structure search with the learned potential PET-MAD (171 atoms): 755 s on 16 vCPUs (AMD EPYC).", "r²SCAN relaxation in our DFT code (171 atoms): 549 s on 16 vCPUs (AMD EPYC).", "r²SCAN single point in our DFT code (171 atoms): 1,006 s on 60 vCPUs (Intel Xeon)."]}